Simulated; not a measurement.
{"formula": "CoZr4S8", "space_group": "C2/m", "property": "relaxed structure and formation energy", "method": {"name": "r²SCAN", "program": "dft", "known_error": "On magnetic metals in our tests, it missed measured formation enthalpies by 0.08 eV per atom and volumes by 2% on average. Its competing phases and elements may have used any of our builds. Put on one zero, their energies agreed within 0.13 meV per atom in nine of ten, but about one magnetic run in fifty ended in another state."}, "notes": ["A learned potential took the relaxation's first steps, and DFT finished it. No distortion of lower symmetry was looked for, except any that an order of spins or orbitals brings, so the crystal may be unstable against one.", "The hull is built from a list of measured and predicted phases of these elements, in the same method. Most of those were relaxed by a learned potential and then loosely by DFT, which in a few left the potential's cell as it was.", "In our tests the cohesive energies of 22 transition metals missed by 0.4 eV per atom on average, and a compound carries its elements' errors in proportion.", "The states at the Fermi level are averaged over about 0.1 eV.", "A label such as Zr1 counts that element's sites, in the structure's order.", "Through its 6 S, Co shares faces with 2 Zr, and corners with 12 Zr. Through its 6 S, Zr1 shares edges with 6 Zr, and corners with 4 Co. Through its 6 S, Zr2 shares a face with 1 Co, edges with 6 Zr, and corners with 2 Co.", "Our list of phases has no other structure of this formula, so none was compared.", "Without a U, r²SCAN can turn an insulating sulfide or selenide with moments into a metal, as r²SCAN did GaV₄S₈ in our tests, though most such metals had no gap in HSE06 either.", "r²SCAN can give a metal moments that are too large, or that the real one lacks, and can choose the wrong order.", "r²SCAN puts the magnetic metals Cr, Fe and Co too low in energy beside many of their compounds, so this crystal's energy above the hull may be too high."], "values": {"formation_energy_eV_per_atom": -1.636, "energy_above_hull_meV_per_atom": 19, "cohesive_energy_eV_per_atom": 5.57, "band_gap_eV": 0.0, "states_at_fermi_level_per_eV_per_atom": 0.32, "unenhanced_sommerfeld_coefficient_mJ_per_K2_per_mol_of_atoms": 0.75, "density_g_per_cm3": 4.24, "volume_Å3_per_atom": 20.49, "magnetic_order": "ferromagnetic", "kind_of_order_is_decided_in_this_method": true, "net_moment_μB_per_formula_unit": 1.71, "dimensions_of_bonding": 3, "is_polar": false, "nearest_neighbours_Å": {"Co–S": 2.47, "Zr–S": 2.54}, "neighbours": {"Co": "6 S (4 at 2.47 and 2 at 2.51 Å) and 2 Zr at 3.00 Å [CoS₆ octahedron]", "Zr1": "6 S (2 at 2.55, 2 at 2.59 and 2 at 2.60 Å) [ZrS₆ octahedron]", "Zr2": "6 S (1 at 2.54, 3 at 2.58 and 2 at 2.59 Å) and 1 Co at 3.00 Å [ZrS₆ octahedron, angles 86 to 94°]", "S1": "1 Co at 2.51 Å and 3 Zr (1 at 2.58 and 2 at 2.59 Å)", "S2": "3 Zr (1 at 2.54 and 2 at 2.55 Å)", "S3": "1 Co at 2.47 Å and 3 Zr (1 at 2.58, 1 at 2.59 and 1 at 2.60 Å)"}, "shortest_distances_of_other_pairs_Å": {"Zr–Zr": 3.57}, "lowest_mixture_of_other_formulas": [{"formula": "ZrS2", "space_group": "P-3m1", "share_of_atoms": 0.923, "formation_energy_eV_per_atom": -1.793, "structure_is_from": "the Materials Project"}, {"formula": "Co", "share_of_atoms": 0.077}], "energy_above_that_mixture_meV_per_atom": 19}, "structure": {"cell": {"a": 11.631, "b": 7.277, "c": 8.56, "beta": 132.68}, "sites": [["Co", "2a", 0, 0, 0], ["Zr", "4h", 0, 0.2547, 0.5], ["Zr", "4i", 0.2594, 0, 0.0031], ["S", "4i", 0.037, 0, 0.3254], ["S", "4i", 0.4516, 0, 0.6625], ["S", "8j", 0.2025, 0.2415, 0.1649]], "relaxed_in": "r²SCAN", "before_relaxation": {"source": "a guess, made by putting other elements into another crystal's structure, and relaxing or resizing it with learned potentials", "space_group": "C2/m", "cell": {"a": 11.629, "b": 7.3, "c": 8.565, "beta": 132.57}, "sites": [["Co", "2a", 0, 0, 0], ["Zr", "4h", 0, 0.2547, 0.5], ["Zr", "4i", 0.2579, 0, 0.0031], ["S", "4i", 0.0376, 0, 0.3263], ["S", "4i", 0.4533, 0, 0.6626], ["S", "8j", 0.2039, 0.2427, 0.1657]]}}, "notes_on_the_results": {"notes": ["The formation energy is relative to ferromagnetic fcc Co (lower in r²SCAN than its usual form), ω-Zr (lower in r²SCAN than its usual form) and orthorhombic S₈.", "The relaxed crystal is itself among the listed phases, one built by analogy with a form of CoTi₄S₈."]}, "run_times": {"relaxation_and_ground_state": ["The learned potential PET-OMat, first guess at the structure, which DFT may not use (13 atoms): 10 s on 4 vCPUs (AMD EPYC).", "r²SCAN single point (13 atoms, 32 k-points, spin-polarised): 15 s on 4 vCPUs (AMD EPYC).", "r²SCAN single point, 13 runs: from 7 s (13 atoms, 180 k-points, light settings) to 83 s (26 atoms, 180 k-points, spin-polarised) on 16 vCPUs (AMD EPYC), summing to 6.0 min.", "r²SCAN relaxation (13 atoms, 180 k-points, spin-polarised, 6 steps): 24 s on 16 vCPUs (AMD EPYC).", "r²SCAN single point with band energies (13 atoms, 360 k-points, bands at 258 k-points, spin-polarised): 44 s on 16 vCPUs (AMD EPYC).", "Together these used 1.9 vCPU-hours."]}}